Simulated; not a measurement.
{"formula": "Ba6In2O", "space_group": "Fm-3m", "property": "surface energy and work function", "of": {"face": "(2 1 0)", "termination": "half a plane of Ba2In2, with Ba at 1.18 Å beneath it as cut"}, "method": {"name": "r²SCAN on a slab", "program": "dft", "known_error": "In our r²SCAN tests on four faces of Fe and Ni, work functions were 0.25 to 1.0 eV too low, and Fe's mean surface energy matched measurement; other magnets' are untested."}, "notes": ["The slab was started in the crystal's magnetic order, and no other was tried at the face.", "The surface stress is rough: in our test on one face of a metal, it went from 0.8 to 1.9 N/m with the mesh and the thickness.", "The cut leaves half of one plane on each side, and a face that ends in a whole plane can have very different values.", "The cut breaks 14.2 Ba–In (3.97 Å) and 2.8 Ba–O (2.70 Å) bonds per nm², for the two new faces together.", "The slab is bare and stoichiometric. A learned potential (PET-OMat) chose its cut and starting positions, from which r²SCAN relaxed it, with its middle held. A reconstruction may have been missed, and no other thickness was tried.", "The remaining notes are on the crystal's structure and ground state.", "r²SCAN can give a metal moments that are too large, or that the real one lacks, and can choose the wrong order."], "caution": "Some of these results are doubtful; see the notes after them.", "values": {"surface_energy_J_per_m2": null, "work_function_eV": 2.22, "tensile_surface_stress_averaged_over_directions_N_per_m": 0.3, "outer_atoms_move_out_from_slab_middle_A": {"In": -2.21, "Ba": -1.01}}, "structure": {"cell": {"a": 11.235}, "sites": [["Ba", "24e", 0.24, 0, 0], ["In", "8c", 0.25, 0.25, 0.25], ["O", "4a", 0, 0, 0]], "relaxed_in": "r²SCAN", "starting_structure": "a calculated one from the Alexandria database", "slab": {"atoms": 45, "thickness_A": 12.6, "surface_cell": {"a": 11.23, "b": 13.76, "gamma": 114.1}}}, "ground_state": {"method": "r²SCAN", "program": "dft", "energy_above_hull_meV_per_atom": 57, "magnetic_order": "ferromagnetic", "kind_of_order_is_decided_in_this_method": false}, "notes_on_the_results": {"notes": ["Relaxed in a learned potential, the crystal would itself distort in this face's cell. That may have lowered the surface energy by up to 0.05 J/m², so it isn't given as a value. The slab's free planes may have distorted too, so its other values are less sure.", "Relaxing forms new In–In bonds of 2.85 Å.", "It moves Ba atoms by up to 4.8 Å, so the values are of a face that has rearranged, and may no longer end as it was cut.", "The atoms of so soft a crystal can stay where the learned potential left them, with forces under the limit, so the outer atoms' moves are unsure.", "The remaining notes are on the crystal's structure and ground state.", "Another structure of this formula, one from Alexandria in space group P2_1/c, lies 32 meV per atom below the crystal.", "The magnetic order is undecided, since no order with opposed spins was tried."]}, "run_times": {"this_property": ["The learned potential PET-OMat, first guess at the structure, which DFT may not use (9 atoms): 8 s on 4 vCPUs (AMD EPYC).", "The learned potential PET-OMat, screening and relaxations of candidate slabs, 3 runs (at most 96 atoms): from 34 s (1 face) to 5.0 min (7 faces) on 16 vCPUs (AMD EPYC), summing to 6.5 min.", "r²SCAN relaxation in a fixed cell, 4 runs (spin-polarised, cell with vacuum): from 97 s (18 atoms, 25 k-points, 5 steps) to 62 min (45 atoms, 12 k-points, 17 steps) on 16 vCPUs (Intel Xeon), summing to 89 min.", "r²SCAN single point, 10 runs (spin-polarised): from 43 s (9 atoms, 490 k-points) to 18 min (45 atoms, 20 k-points, cell with vacuum) on 16 vCPUs, summing to 53 min.", "Together these used 40 vCPU-hours.", "These runs were for 4 cuts of its faces together."]}}